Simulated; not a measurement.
{"formula": "Fe2MnSi", "space_group": "Fm-3m", "property": "optical response and colour of a metal", "method": {"name": "r²SCAN", "program": "dft", "known_error": "In our tests on 21 metals, its reflectance near 633 nm missed the measured one by 4 percentage points in the median, but by 19 to 28 in copper, TiN and AuAl₂, and in an earlier test by 38 in VN."}, "notes": ["The spectrum is that of independent particles, without local fields or spin–orbit coupling. The free electrons' damping isn't calculated, but taken as 0.1 eV. The transitions between bands are smeared by 0.1 eV, and their lifetimes, which would smooth peaks and dips, are left out.", "A reflectance is a flat surface's at normal incidence, and the colour is that of its mirror reflection in daylight. They and ε are means over polarisations. The film is free-standing and has that mean ε, and the sunlight is AM1.5G. The sphere is far smaller than the wavelength, and a value for a range is a mean over photon energy. The dip is the lowest clear local minimum from 390 to 750 nm, and its place is only rough.", "These are the figures of the magnetic order that is given, and can change much with that order. The plasma energy and colour can be far off if the moments are false. Its magnetic order, with its orbitals, has less symmetry than the structure, and so adds to any difference between polarisations. Domains, or warmth, would average that part out.", "The lowest plasmon is taken as the first energy at which ε₁ rises through zero with an ε₂ under 2, or under 5 if that zero is sharp. The strongest peak of energy loss can lie far higher. Over 8 eV ε₁ often grazes zero, so the plasmon can be many eV wide, and another zero could have counted. Its energy hasn't been tested against measurement.", "The remaining notes are on the crystal's structure and ground state.", "A real form can lie above another if it is made at high pressure or temperature. DFT can also misrank two forms, as r²SCAN puts rutile above anatase, and hcp Co above bcc.", "r²SCAN puts the magnetic metals Cr, Fe and Co too low in energy beside many of their compounds, so one that has been made can seem unstable, most of all where that element is among its competing phases.", "r²SCAN can give a metal moments that are too large, or that the real one lacks, and can choose the wrong order."], "caution": "The crystal's structure or ground state is in some doubt; see the notes after the results.", "values": {"unscreened_plasma_energy_of_free_electrons_eV": 3.12, "polarisation_of_plasmon_and_onset": "in the direction in which the crystal conducts best", "lowest_plasmon_eV": 21.92, "interband_onset_eV": null, "reflectance_percent": {"450 nm": 54, "550 nm": 50, "633 nm": 49, "650 nm": 49}, "permittivity_at_633_nm": {"ε1": 12, "ε2": 21}, "dip_in_reflectance": {"wavelength_nm": 690, "reflectance_percent": 48}, "interband_ε2": {"0.5 eV": 33, "0.75 eV": 38, "1 eV": 25, "1.25 eV": 26, "1.5 eV": 25, "2 eV": 21, "3 eV": 29, "5 eV": 9.1}, "colour_CIELAB": {"L*": 76, "a*": 2, "b*": -4, "C*": 4}, "sunlight_absorbed_by_an_opaque_piece_percent": 46, "daylight_through_a_10_nm_film_percent": 20, "width_of_hyperbolic_range_eV": null, "absorption_of_a_small_sphere_in_water_um2_per_um3": {"400 to 700 nm": 8.2, "700 to 1350 nm": 4.7}, "mean_interband_ε2_from_800_to_2500_nm": 29}, "structure": {"cell": {"a": 5.57}, "sites": [["Fe", "8c", 0.25, 0.25, 0.25], ["Mn", "4a", 0, 0, 0], ["Si", "4b", 0.5, 0.5, 0.5]], "relaxed_in": "r²SCAN", "starting_structure": "a calculated one from the Materials Project"}, "ground_state": {"method": "r²SCAN", "program": "dft", "energy_above_hull_meV_per_atom": 84, "magnetic_order": "antiferromagnetic"}, "notes_on_the_results": {"notes": ["The free electrons' plasma energy is 3.12 eV (3.7 at 45° from c, 3.7 at 35° from b and 1.2 at 55° from c). The plasmon is given for light polarised in the direction in which the crystal conducts best. That polarisation's ε₁ first rises through zero at 1.01 eV, but with an ε₂ of 22 that is too damped to count as a plasmon. The lowest zero that is sharp, or has little loss, is the plasmon at 21.92 eV.", "Up to 8 eV, the mean ε₂ of the transitions between bands has local peaks of 30 at 2.9 eV and 7.9 at 7.2 eV. For light polarised in the direction in which the crystal conducts best, the ε₂ of the transitions between bands is already over 1 at 0.3 eV, the lowest energy that is looked at, so no onset is given. A clear window, in which it stays under 1 just above the plasmon, is looked for only where the plasmon lies under 5 eV.", "At 633 nm, depending on the polarisation, the reflectance runs from 48 to 52%, a contrast of 4 points.", "The absorption of a small sphere of it in water has no strong, clear peak between 0.5 and 5 eV, but rises to 54 μm² per μm³ by 5 eV. The sphere's plasmon needs ε₁ near −3.5 and a small ε₂.", "From 0.3 eV, the lowest energy that is looked at, to 0.38 eV the crystal is hyperbolic: ε₁ is negative for one polarisation and positive for another, and in both larger in size than ε₂. The loss matters least at 0.32 eV, where ε is −105 + 91i at 38° from b and 45 + 19i at 55° from c. Its upper end is set by the negative ε₁, where ε is −60 + 61i at 38° from b.", "The order of its spins splits polarisations that the structure makes alike, so its contrast between polarisations and any hyperbolic range may owe something to that order, and aren't given as values.", "The remaining notes are on the crystal's structure and ground state.", "Another structure of this formula, one built by analogy with a form of Fe₂CoSi, in space group F-43m, lies 6 meV per atom below the crystal.", "In its magnetic order, a distortion strains the crystal by up to 0.4% and shifts atoms by up to 0.03 Å, which is averaged out in the structure that is given."]}, "run_times": {"this_property": ["r²SCAN single point with independent-particle optics (8 atoms, 2,916 k-points, 60 empty bands, spin-polarised): 21 min on 16 vCPUs (AMD EPYC)."]}}